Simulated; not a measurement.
{"formula": "Li4(O2)3", "space_group": "Cc", "property": "surface energy and work function", "of": {"face": "(0 1 0)", "terminations": ["2 O (out of 3 O), with 2 Li at 0.63 Å, 2 Li at 0.80 Å, 3 O at 1.45 Å, 2 O at 2.54 Å, O at 2.90 Å, 2 Li at 3.04 Å, 2 Li at 3.65 Å, O at 3.79 Å, 2 O at 4.15 Å, 3 O at 5.25 Å, 2 Li at 5.89 Å, 2 Li at 6.07 Å, 3 O at 6.71 Å and 2 O at 7.81 Å beneath it as cut", "O (out of 3 O), with 2 O at 1.06 Å, O at 1.42 Å, 2 Li at 1.56 Å, 2 Li at 2.17 Å, O at 2.31 Å, 2 O at 2.67 Å, 3 O at 3.76 Å, 2 Li at 4.41 Å, 2 Li at 4.58 Å, 3 O at 5.23 Å, 2 O at 6.32 Å, O at 6.68 Å, 2 Li at 6.82 Å, 2 Li at 7.43 Å, O at 7.57 Å, 2 O at 7.93 Å, 3 O at 9.03 Å and 2 Li at 9.67 Å beneath it as cut"]}, "method": {"name": "r²SCAN on a slab", "program": "dft", "known_error": "In our r²SCAN tests on four faces of Fe and Ni, work functions were 0.25 to 1.0 eV too low, and Fe's mean surface energy matched measurement; other magnets' are untested."}, "notes": ["The slab was started in the crystal's magnetic order, and no other was tried at the face.", "The surface stress is rough: in our test on one face of a metal, it went from 0.8 to 1.9 N/m with the mesh and the thickness.", "The moments are sizes, for each element's outermost atoms, however deep those lie. Each is within a sphere whose radius is about 0.4 of its atom's shortest bond, so a change in that bond at the face changes the value by that alone.", "The cut shares one plane's atoms unevenly between the two sides, and a face that ends in a whole plane can have very different values.", "The cut breaks 19.9 Li–O (1.97 to 2.35 Å) bonds per nm², besides 11.4 Li–O (2.57 to 2.73 Å) contacts, for the two new faces together.", "The slab's two sides differ, so its energy and stress are their means, and any pair of numbers is in the order of the terminations.", "The slab is bare and stoichiometric. A learned potential (PET-OMat) chose its cut and starting positions, from which r²SCAN relaxed it, with its middle held. A reconstruction may have been missed, and no other thickness was tried.", "The remaining notes are on the crystal's structure and ground state.", "r²SCAN can give a metal moments that are too large, or that the real one lacks, and can choose the wrong order."], "caution": "Some of these results are doubtful; see the notes after them.", "structure": {"cell": {"a": 8.339, "b": 10.531, "c": 5.375, "beta": 128.39}, "sites": [["Li", "4a", 0, 0.0279, 0], ["Li", "4a", 0.0409, 0.2617, 0.1737], ["Li", "4a", 0.0847, 0.4704, 0.6419], ["Li", "4a", 0.2998, 0.2453, 0.9212], ["O", "4a", 0.0451, 0.3203, 0.8355], ["O", "4a", 0.0468, 0.1847, 0.8305], ["O", "4a", 0.1916, 0.0753, 0.4739], ["O", "4a", 0.2925, 0.3232, 0.5781], ["O", "4a", 0.2926, 0.4576, 0.5721], ["O", "4a", 0.3916, 0.0773, 0.6802]], "relaxed_in": "r²SCAN", "starting_structure": "a guess, made by putting other elements into another crystal's structure, and relaxing or resizing it with learned potentials", "slab": {"atoms": 40, "thickness_A": 10.5, "surface_cell": {"a": 5.38, "b": 6.54, "gamma": 88.3}}}, "values": {"mean_surface_energy_J_per_m2": 0.39, "work_function_eV": [5.19, 5.71], "mean_tensile_surface_stress_averaged_over_directions_N_per_m": -0.6, "outer_atoms_move_out_from_slab_middle_A": [{"O": -0.22}, {"O": -0.39}], "moment_within_spheres_of_topmost_atoms_μB": [{"O": 0.17}, {"O": 0.45}], "their_moment_within_spheres_in_the_crystal_μB": [{"O": 0.18}, {"O": 0.17}]}, "ground_state": {"method": "r²SCAN", "program": "dft", "energy_above_hull_meV_per_atom": 90, "magnetic_order": "ferromagnetic"}, "notes_on_the_results": {"notes": ["The atoms of so soft a crystal can stay where the learned potential left them, with forces under the limit, so the outer atoms' moves are unsure.", "The remaining notes are on the crystal's structure and ground state.", "The crystal's relaxation began in space group I-43d with 20 atoms in the primitive cell, and didn't keep that symmetry.", "The crystal's O₂ or O₃ groups have unpaired electrons, which r²SCAN spreads into a band. The superoxides of K, Rb and Cs are really insulators (Kováčik et al., 2012, arXiv:1206.1423), and this crystal may well be one too."]}, "run_times": {"this_property": ["The learned potential PET-OMat, first guess at the structure, which DFT may not use (40 atoms): 12 s on 4 vCPUs (AMD EPYC).", "The learned potential PET-OMat, screening and relaxations of candidate slabs, 4 runs: from 4.9 min (at most 96 atoms, 1 face) to 17 min (at most 200 atoms, 9 faces) on 16 vCPUs (AMD EPYC), summing to 37 min.", "r²SCAN relaxation in a fixed cell, 4 runs (spin-polarised, cell with vacuum): from 2.0 min (40 atoms, 42 k-points, 8 steps) to 7.6 min (120 atoms, 24 k-points, 7 steps) on 16 vCPUs (AMD EPYC), summing to 20 min.", "r²SCAN single point, 7 runs (spin-polarised): from 2.4 min (40 atoms, 99 k-points, cell with vacuum) to 7.7 min (120 atoms, 45 k-points, cell with vacuum) on 16 vCPUs (AMD EPYC), summing to 33 min.", "Together these used 24 vCPU-hours.", "These runs were for 4 cuts of its faces together."]}}